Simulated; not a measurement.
{"series": "Pairs of a vacancy of Sb with a defect on a site of Ga in zinc-blende GaSb, at the charge +2", "what_changes": "the partner", "about": "These values are gathered from the members' own records, and the series may have further members that aren't given here. A pair of members is compared in the methods that have both. The methods disagree on it if two put it in opposite orders, each by more than any stated margin, and it's otherwise too close to tell if one is within that margin. Signs are counted likewise. A percentage is null where the mean size is within the margin. Agreement between methods doesn't show that they're right.", "quantities": [{"quantity": "the relaxation volume with the Fermi level tied to the conduction band's edge, in Å³", "methods_and_checks": ["Plane-wave PAW DFT, from supercells' stresses, with each method on its own lattice. Against measurements, and as a share of their mean size, HSE06 missed the volumes of 12 dopants in Si, Ge, GaAs and diamond by 20% on average, the pressure shifts of 16 levels in Si, Ge, GaAs and InP by 19%, and the traceless dipoles of 6 defects in Si and diamond by 26%, with every clear sign right. Most of those levels' shifts are largely the band's own. No other host was checked, and so no oxide or nitride."], "members": [{"member": "Be on a site of Ga", "HSE06": 65.8, "DD-r²SCAN": 62.7, "r²SCAN": 61.5}, {"member": "Zn on a site of Ga", "HSE06": 76.8, "DD-r²SCAN": 72.5, "r²SCAN": 71.3}], "agreement": {"margin": 0.7, "all methods": {"on_each_member's_sign": {"agree": 2, "disagree": 0}, "on_each_pair's_order": {"agree": 1, "disagree": 0}}, "DD-r²SCAN against HSE06": {"on_each_member's_sign": {"agree": 2, "disagree": 0}, "on_each_pair's_order": {"agree": 1, "disagree": 0}, "mean_difference": -3.7, "mean_absolute_difference_as_percent_of_the_mean_size": 5.2, "mean_absolute_difference_in_changes_between_members_as_percent_of_their_mean_size": 10.9}, "r²SCAN against HSE06": {"on_each_member's_sign": {"agree": 2, "disagree": 0}, "on_each_pair's_order": {"agree": 1, "disagree": 0}, "mean_difference": -4.9, "mean_absolute_difference_as_percent_of_the_mean_size": 6.9, "mean_absolute_difference_in_changes_between_members_as_percent_of_their_mean_size": 10.9}}}]}